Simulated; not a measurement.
{"formula": "RbGdHgSe3", "space_group": "Cmcm", "property": "altermagnetism and spin splitting", "method": {"name": "r²SCAN+rVV10", "program": "dft", "known_error": "Its classing of a given order agreed with a second analysis for all 137 antiferromagnets in our tests, so it is as sure as the calculated order and structure."}, "notes": ["The values leave out spin–orbit coupling.", "The remaining notes are on the crystal's structure and ground state.", "The gap in r²SCAN+rVV10 is typically 20 to 30% too narrow, by our tests.", "r²SCAN+rVV10 can choose the wrong magnetic order, or give one to a crystal that really has none."], "values": {"is_altermagnet": false, "largest_spin_moment_within_a_sphere_μB": 6.99, "best_other_order_less_best_altermagnet_meV_per_magnetic_atom": -1.0}, "structure": {"cell": {"a": 4.255, "b": 15.072, "c": 11.068}, "sites": [["Rb", "4c", 0, 0.254, 0.25], ["Gd", "4a", 0, 0, 0], ["Hg", "4c", 0, 0.5462, 0.25], ["Se", "4c", 0, 0.9326, 0.25], ["Se", "8f", 0, 0.3708, 0.5446]], "relaxed_in": "r²SCAN+rVV10", "starting_structure": "a calculated one, made by putting other elements into a structure from the Materials Project or the Crystallography Open Database and relaxing it with the learned potential PET-OMat"}, "ground_state": {"method": "r²SCAN+rVV10", "program": "dft", "energy_above_hull_meV_per_atom": 4, "magnetic_order": "antiferromagnetic"}, "notes_on_the_results": {"notes": ["In the calculated order, spins are opposed in all of the Gd–Gd pairs at 4.26 Å and in all at 5.53 Å. The real crystal's pattern can be another.", "It isn't an altermagnet, since a translation takes one spin's atoms to the other's, which makes the two spins' bands the same at every k-point. Of the orders that were searched, the best altermagnet lies 1 meV per Gd higher. That compares the best order of each sort on the structure and k-points of the search's rougher runs, and so leaves out what each gains by relaxing."]}}